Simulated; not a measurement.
{"material": "Ti₃AlC₂ on InGaP₂(001)", "family": "metallic compounds on III–V and II–VI semiconductors", "design": {"semiconductor": "InGaP2", "face": "(001)", "contact": "Ti3AlC2"}, "name": "Ti₃AlC₂ on InGaP₂(001)", "semiconductor": "InGaP2", "semiconductor_face": "(001)", "contact": "Ti3AlC2", "contact_structure": "MAX phase", "contact_space_group": "P6_3/mmc", "spin": "none, so any magnetic order is left out", "terminating_element": null, "segregated_element": null, "method": "Periodic cells of alternating semiconductor and contact, each with two interfaces and its own orientation of the contact, which takes the strain. The learned potential PET-MAD chose each cell's endings and arrangement. Our DFT code then relaxed all but the semiconductor's middle in r²SCAN (PAW, 480 eV). A barrier joins r²SCAN's Fermi level to the bulk's HSE06 band edges through the electrostatic potential in that middle, with spin–orbit coupling in the valence edge. It and the interface energy are means of the cell's two interfaces. The interface energy is against the bulk semiconductor and the strained contact, whose strain energy is the learned potential's, at the chemical potentials given, which are in the middle of any range that is left free, and against the pure element for any added atoms. That with no reservoir has each cell at the potentials that favour it least, of those that the two crystals allow with the difference between the two mixed elements held as given. A relaxation has settled once its forces are under 0.12 eV/Å and the next step promises under 0.03 eV, or once they are under 0.35 eV/Å and two steps have gained under 0.03 eV.", "check_against_measurements": {"summary": "This method failed its comparison with measurements on such contacts. Against 47 published barriers of cleanly laid contacts on III–V crystals, nearly all pure metals and two on an antimony-covered face, it was 0.30 eV off (root mean square), and 0.19 eV too low on average. The difference between two contacts on one crystal was 0.22 eV off, which is worse than the 0.17 eV of predicting none, though the difference between two semiconductors under one metal did beat that. These compounds, the ordered alloys and interface energies are unchecked. So these values are this method's, and aren't known to be a real contact's.", "properties": {}}, "notes": ["every interface is clean and at 0 K; the search lets the outer 3 to 4 Å of each crystal mix, which for a reactive metal can take up most or all of the contact, as that may be only 11 Å thick", "the search is short and can miss the lowest arrangement, and the barriers have no image lowering or band bending", "the k-mesh is shifted to leave out the zone's centre, so states at a band's very edge aren't sampled; a negative barrier means that the Fermi level lies in the band, and its size is rough", "VASP supplied the band edges' small steps from the k-mesh to the true extrema, and the spin–orbit shift", "the two mixed elements' chemical potentials differ as the energies of formation of InP and GaP do, or as nearly as the contact allows", "InGaP₂ is an ordered crystal, which stands for the alloy with equal parts"], "caution": "Some of these results are doubtful; see the notes after them.", "electron_barrier_eV": 0.59, "hole_barrier_eV": 1.15, "hse06_band_gap_eV": 1.73, "interface_energy_J_per_m2": -1.1, "interface_energy_with_no_reservoir_J_per_m2": 0.92, "values_are": "means over the cells", "cells_without_a_result": 0, "barrier_standard_error_eV": 0.1, "barrier_standard_error_is": "from the 0.14 eV by which such a contact's cells usually scatter", "chemical_potentials_against_the_elements_eV": {"In": -0.35, "Ga": -0.64, "P": -0.35, "Ti": -0.62, "Al": -1.86, "C": -0.93}, "cells": [{"contact_face": "(0001)", "contact_strains_percent": [2.5, -4.2], "area_angstrom2": 96.1, "formula": "C72Al24Ga24In24P56Ti109", "electron_barrier_eV": 0.54, "hole_barrier_eV": 1.19, "interface_energy_J_per_m2": -1.06, "k_mesh": [4, 4, 1], "largest_force_eV_per_angstrom": 0.102, "relaxation_settled": true, "thickest_mixed_layer_angstrom": 0.7, "contact_atoms": 205, "contact_atoms_over_3.6_angstrom_from_the_semiconductors": 159, "structure_from_the_learned_potential": {"lattice_angstrom": [[4.002, 8.004, 0.0], [-8.004, 8.004, 0.0], [3.193, -4.432, 50.447]], "species": ["Ti", "Ti", "Ti", "Ti", "Ti", "Ti", "Ti", "Ti", "Ti", "Ti", "Ti", "Ti", "C", "C", "C", "C", "C", "C", "C", "C", "C", "C", "C", "C", "Ti", "Ti", "Ti", "Ti", "Ti", "Ti", "Ti", "Ti", "Ti", "Ti", "Ti", "Ti", "P", "P", "P", "P", "P", "P", "P", "In", "In", "In", "In", "In", "In", "P", "P", "P", "P", "P", "P", "Ga", "Ga", "Ga", "Ga", "Ga", "Ga", "P", "P", "P", "P", "P", "P", "In", "In", "In", "In", "In", "In", "P", "P", "P", "P", "P", "P", "Ga", "Ga", "Ga", "Ga", "Ga", "Ga", "P", "P", "P", "P", "P", "P", "In", "In", "In", "In", "In", "In", "P", "P", "P", "P", "P", "P", "Ga", "Ga", "Ga", "Ga", "Ga", "Ga", "P", "P", "P", "P", "P", "P", "In", "In", "In", "In", "In", "In", "P", "P", "P", "P", "P", "P", "Ga", "Ga", "Ga", "Ga", "Ga", "Ti", "Ga", "P", "P", "P", "P", "P", "P", "P", "Ti", "Ti", "Ti", "Ti", "Ti", "Ti", "Ti", "Ti", "Ti", "Ti", "Ti", "Ti", "C", "C", "C", "C", "C", "C", "C", "C", "C", "C", "C", "C", "Ti", "Ti", "Ti", "Ti", "Ti", "Ti", "Ti", "Ti", "Ti", "Ti", "Ti", "Ti", "C", "C", "C", "C", "C", "C", "C", "C", "C", "C", "C", "C", "Ti", "Ti", "Ti", "Ti", "Ti", "Ti", "Ti", "Ti", "Ti", "Ti", "Ti", "Ti", "Al", "Al", "Al", "Al", "Al", "Al", "Al", "Al", "Al", "Al", "Al", "Al", "Ti", "Ti", "Ti", "Ti", "Ti", "Ti", "Ti", "Ti", "Ti", "Ti", "Ti", "Ti", "C", "C", "C", "C", "C", "C", "C", "C", "C", "C", "C", "C", "Ti", "Ti", "Ti", "Ti", "Ti", "Ti", "Ti", "Ti", "Ti", "Ti", "Ti", "Ti", "C", "C", "C", "C", "C", "C", "C", "C", "C", "C", "C", "C", "Ti", "Ti", "Ti", "Ti", "Ti", "Ti", "Ti", "Ti", "Ti", "Ti", "Ti", "Ti", "Al", "Al", "Al", "Al", "Al", "Al", "Al", "Al", "Al", "Al", "Al", "Al", "Ti", "Ti", "Ti", "Ti", "Ti", "Ti", "Ti", "Ti", "Ti", "Ti", "Ti", "Ti", "C", "C", "C", "C", "C", "C", "C", "C", "C", "C", "C", "C"], "cartesian_positions_angstrom": [[-2.41, 9.348, -15.865], [-5.427, 9.352, -15.85], [-3.75, 6.639, -15.836], [-4.086, 12.018, -15.83], [-0.754, 6.636, -15.808], [0.901, 3.996, -15.802], [-2.741, 14.688, -15.81], [2.248, 6.687, -15.798], [-1.063, 11.993, -15.808], [0.585, 9.349, -15.798], [-0.415, 1.345, -15.787], [-2.08, 3.976, -15.766], [-3.88, 8.471, -14.65], [-0.897, 8.461, -14.571], [-6.854, 8.456, -14.531], [2.116, 8.453, -14.518], [-5.54, 11.118, -14.512], [-2.529, 11.103, -14.525], [-4.187, 13.83, -14.466], [0.801, 5.787, -14.453], [-2.188, 5.708, -14.455], [-5.177, 5.775, -14.462], [0.452, 11.064, -14.404], [-0.516, 3.074, -14.39], [-2.363, 7.541, -13.555], [-3.976, 10.179, -13.491], [2.342, 4.886, -13.479], [-2.638, 12.875, -13.478], [0.601, 7.59, -13.435], [-5.262, 7.602, -13.445], [3.683, 7.602, -13.378], [1.084, 2.184, -13.364], [-1.087, 10.166, -13.358], [-3.658, 4.778, -13.335], [-0.628, 4.811, -13.326], [-2.0, 2.163, -13.326], [-3.472, 8.568, -11.644], [-1.563, 12.016, -11.504], [-2.118, 4.022, -11.482], [2.012, 7.957, -11.467], [-6.662, 7.962, -11.473], [1.46, 3.954, -11.454], [-1.194, 7.959, -11.411], [-5.966, 6.035, -9.943], [2.006, 5.959, -9.876], [1.983, 9.986, -9.881], [-6.126, 9.943, -9.897], [-1.947, 10.054, -9.87], [-1.864, 5.98, -9.841], [-3.96, 6.069, -8.4], [-4.039, 10.055, -8.408], [-3.969, 13.95, -8.37], [0.018, 10.02, -8.293], [-0.055, 1.996, -8.288], [0.069, 5.98, -8.249], [-3.992, 4.05, -7.042], [-4.001, 8.051, -7.063], [-4.01, 11.996, -7.022], [-0.006, -0.03, -7.041], [0.005, 3.981, -6.973], [0.01, 8.016, -6.989], [-1.994, 12.009, -5.736], [-5.997, 8.001, -5.745], [-5.99, 11.998, -5.703], [2.016, 7.994, -5.712], [-2.011, 4.011, -5.712], [-2.015, 8.012, -5.73], [-2.001, 10.005, -4.164], [-6.003, 6.003, -4.164], [-6.003, 10.005, -4.164], [2.001, 6.003, -4.164], [-2.001, 2.001, -4.164], [-2.001, 6.003, -4.164], [0.0, 10.005, -2.616], [-4.002, 6.003, -2.616], [-4.002, 10.005, -2.616], [-4.002, 14.007, -2.616], [0.0, 2.001, -2.616], [0.0, 6.003, -2.616], [-4.002, 4.002, -1.308], [-4.002, 8.004, -1.308], [-4.002, 12.006, -1.308], [0.0, 0.0, -1.308], [0.0, 4.002, -1.308], [0.0, 8.004, -1.308], [-2.001, 12.006, 0.0], [-6.003, 8.004, 0.0], [-6.003, 12.006, 0.0], [2.001, 8.004, 0.0], [-2.001, 4.002, 0.0], [-2.001, 8.004, 0.0], [-2.001, 10.005, 1.549], [-6.003, 6.003, 1.549], [-6.003, 10.005, 1.549], [2.001, 6.003, 1.549], [-2.001, 2.001, 1.549], [-2.001, 6.003, 1.549], [0.0, 10.005, 3.098], [-4.002, 6.003, 3.098], [-4.002, 10.005, 3.098], [-4.002, 14.007, 3.098], [0.0, 2.001, 3.098], [0.0, 6.003, 3.098], [-4.002, 4.002, 4.406], [-4.002, 8.004, 4.406], [-4.002, 12.006, 4.406], [0.0, 0.0, 4.406], [0.0, 4.002, 4.406], [0.0, 8.004, 4.406], [-2.001, 12.002, 5.738], [-6.033, 7.957, 5.717], [-5.992, 12.014, 5.728], [2.005, 7.958, 5.734], [-1.998, 3.984, 5.699], [-1.983, 8.062, 5.701], [-1.925, 6.035, 7.158], [-6.095, 9.978, 7.209], [1.917, 9.98, 7.234], [-1.96, 10.026, 7.316], [-2.026, 13.981, 7.312], [2.128, 5.971, 7.334], [-3.92, 5.962, 8.687], [-4.068, 9.947, 8.695], [0.052, 6.056, 8.747], [-0.112, 2.048, 8.796], [0.021, 10.047, 8.945], [-3.928, 14.05, 9.025], [-3.866, 7.908, 9.937], [-0.289, 4.103, 9.974], [-3.909, 4.106, 10.139], [0.153, 7.964, 10.143], [-7.924, 8.11, 10.162], [-4.864, 10.409, 10.926], [-3.917, 12.976, 11.23], [-1.873, 7.955, 11.385], [-5.787, 8.188, 11.482], [-2.058, 4.66, 11.535], [2.115, 7.902, 11.548], [-2.567, 10.152, 11.612], [-1.426, 13.004, 11.651], [1.132, 3.524, 11.672], [-3.694, 4.072, 13.408], [-6.919, 9.46, 13.437], [-2.277, 6.629, 13.438], [0.732, 6.736, 13.445], [-4.335, 14.758, 13.456], [-2.658, 11.968, 13.471], [-5.342, 6.673, 13.47], [-0.614, 4.017, 13.471], [-1.088, 9.354, 13.476], [-4.021, 9.34, 13.526], [2.037, 9.388, 13.516], [-5.558, 12.044, 13.556], [-0.746, 5.802, 14.518], [0.565, 8.474, 14.518], [-0.418, 0.511, 14.53], [2.236, 5.848, 14.533], [-3.775, 5.786, 14.53], [-2.794, 13.807, 14.544], [-2.109, 3.158, 14.555], [-1.107, 11.125, 14.562], [-2.448, 8.438, 14.586], [-5.475, 8.474, 14.621], [-4.09, 11.093, 14.638], [0.941, 3.146, 14.646], [0.444, 10.251, 15.851], [-2.22, 4.905, 15.856], [-6.905, 7.584, 15.871], [0.793, 4.926, 15.869], [-0.878, 7.568, 15.862], [-1.23, 12.912, 15.868], [-3.896, 7.563, 15.874], [-0.543, 2.256, 15.877], [2.122, 7.59, 15.874], [-4.209, 12.923, 15.892], [-2.555, 10.235, 15.901], [-5.555, 10.239, 15.914], [-4.0, 9.344, 17.202], [-5.343, 6.68, 17.18], [-2.335, 6.68, 17.168], [-2.667, 12.02, 17.186], [-3.67, 4.017, 17.162], [-0.666, 4.025, 17.175], [-0.997, 9.348, 17.175], [1.998, 9.36, 17.172], [-7.01, 9.354, 17.197], [0.669, 6.694, 17.171], [-4.342, 14.694, 17.181], [-5.666, 12.028, 17.199], [-2.457, 8.447, 18.267], [-3.798, 5.783, 18.257], [-0.794, 5.792, 18.258], [-1.124, 11.122, 18.264], [-2.132, 3.125, 18.257], [0.87, 3.127, 18.276], [0.54, 8.46, 18.259], [-0.47, 0.456, 18.268], [-5.468, 8.448, 18.275], [2.203, 5.794, 18.27], [-2.8, 13.792, 18.271], [-4.128, 11.123, 18.28], [-3.921, 7.554, 20.566], [-1.254, 12.896, 20.564], [-2.258, 4.894, 20.561], [-2.584, 10.225, 20.568], [0.413, 10.231, 20.563], [-0.596, 2.23, 20.566], [-0.92, 7.56, 20.564], [2.074, 7.564, 20.567], [-6.929, 7.559, 20.569], [0.74, 4.899, 20.567], [-4.259, 12.901, 20.57], [-5.593, 10.228, 20.57], [-2.463, 8.454, 22.866], [-3.798, 5.786, 22.866], [-0.797, 5.787, 22.866], [-1.129, 11.122, 22.866], [-2.131, 3.119, 22.866], [0.87, 3.119, 22.866], [0.538, 8.455, 22.866], [-0.464, 0.451, 22.866], [-5.466, 8.454, 22.865], [2.204, 5.787, 22.866], [-2.797, 13.79, 22.866], [-4.131, 11.122, 22.865], [-4.004, 9.35, 23.949], [-5.338, 6.682, 23.95], [-2.337, 6.682, 23.95], [-2.67, 12.018, 23.95], [-3.671, 4.014, 23.95], [-0.67, 4.015, 23.95], [-1.003, 9.35, 23.95], [1.998, 9.351, 23.95], [-7.006, 9.351, 23.95], [0.664, 6.683, 23.95], [-4.338, 14.687, 23.95], [-5.672, 12.019, 23.95], [-3.889, 7.577, 25.255], [-1.222, 12.913, 25.255], [-2.222, 4.909, 25.256], [-2.556, 10.245, 25.255], [0.446, 10.245, 25.256], [-0.554, 2.241, 25.256], [-0.888, 7.577, 25.256], [2.114, 7.577, 25.256], [-6.891, 7.577, 25.255], [0.78, 4.909, 25.256], [-4.223, 12.913, 25.255], [-5.557, 10.245, 25.255], [-2.438, 8.468, 26.561], [-3.773, 5.8, 26.561], [-0.771, 5.8, 26.562], [-1.105, 11.136, 26.56], [-2.105, 3.132, 26.561], [0.897, 3.131, 26.561], [0.563, 8.468, 26.561], [-0.437, 0.463, 26.56], [-5.44, 8.467, 26.56], [2.231, 5.799, 26.561], [-2.772, 13.803, 26.56], [-4.106, 11.135, 26.56], [-3.979, 9.365, 27.646], [-5.313, 6.697, 27.645], [-2.312, 6.698, 27.647], [-2.645, 12.033, 27.646], [-3.646, 4.029, 27.646], [-0.644, 4.029, 27.647], [-0.978, 9.366, 27.646], [2.024, 9.365, 27.646], [-6.98, 9.364, 27.646], [0.69, 6.698, 27.646], [-4.312, 14.701, 27.646], [-5.646, 12.033, 27.646], [-3.863, 7.598, 29.949], [-1.193, 12.93, 29.95], [-2.195, 4.928, 29.944], [-2.524, 10.262, 29.954], [0.475, 10.26, 29.949], [-0.52, 2.251, 29.945], [-0.859, 7.603, 29.947], [2.152, 7.596, 29.946], [-6.855, 7.591, 29.948], [0.816, 4.926, 29.943], [-4.184, 12.926, 29.949], [-5.521, 10.255, 29.949], [-3.988, 9.358, 32.256], [-5.322, 6.693, 32.255], [-2.326, 6.703, 32.238], [-2.651, 12.029, 32.256], [-3.657, 4.027, 32.241], [-0.651, 4.024, 32.226], [-0.985, 9.366, 32.255], [2.022, 9.358, 32.244], [-6.983, 9.351, 32.246], [0.688, 6.704, 32.235], [-4.306, 14.697, 32.251], [-5.647, 12.024, 32.242], [-2.449, 8.469, 33.344], [-3.786, 5.803, 33.329], [-0.778, 5.809, 33.3], [-1.11, 11.138, 33.342], [-2.111, 3.125, 33.312], [0.892, 3.117, 33.31], [0.565, 8.468, 33.337], [-0.433, 0.447, 33.343], [-5.45, 8.452, 33.354], [2.236, 5.802, 33.316], [-2.772, 13.799, 33.348], [-4.113, 11.129, 33.339]]}, "structure_relaxed_in_r2scan": {"lattice_angstrom": [[4.002, 8.004, 0.0], [-8.004, 8.004, 0.0], [3.195, -4.496, 50.356]], "species": ["Ti", "Ti", "Ti", "Ti", "Ti", "Ti", "Ti", "Ti", "Ti", "Ti", "Ti", "Ti", "C", "C", "C", "C", "C", "C", "C", "C", "C", "C", "C", "C", "Ti", "Ti", "Ti", "Ti", "Ti", "Ti", "Ti", "Ti", "Ti", "Ti", "Ti", "Ti", "P", "P", "P", "P", "P", "P", "P", "In", "In", "In", "In", "In", "In", "P", "P", "P", "P", "P", "P", "Ga", "Ga", "Ga", "Ga", "Ga", "Ga", "P", "P", "P", "P", "P", "P", "In", "In", "In", "In", "In", "In", "P", "P", "P", "P", "P", "P", "Ga", "Ga", "Ga", "Ga", "Ga", "Ga", "P", "P", "P", "P", "P", "P", "In", "In", "In", "In", "In", "In", "P", "P", "P", "P", "P", "P", "Ga", "Ga", "Ga", "Ga", "Ga", "Ga", "P", "P", "P", "P", "P", "P", "In", "In", "In", "In", "In", "In", "P", "P", "P", "P", "P", "P", "Ga", "Ga", "Ga", "Ga", "Ga", "Ti", "Ga", "P", "P", "P", "P", "P", "P", "P", "Ti", "Ti", "Ti", "Ti", "Ti", "Ti", "Ti", "Ti", "Ti", "Ti", "Ti", "Ti", "C", "C", "C", "C", "C", "C", "C", "C", "C", "C", "C", "C", "Ti", "Ti", "Ti", "Ti", "Ti", "Ti", "Ti", "Ti", "Ti", "Ti", "Ti", "Ti", "C", "C", "C", "C", "C", "C", "C", "C", "C", "C", "C", "C", "Ti", "Ti", "Ti", "Ti", "Ti", "Ti", "Ti", "Ti", "Ti", "Ti", "Ti", "Ti", "Al", "Al", "Al", "Al", "Al", "Al", "Al", "Al", "Al", "Al", "Al", "Al", "Ti", "Ti", "Ti", "Ti", "Ti", "Ti", "Ti", "Ti", "Ti", "Ti", "Ti", "Ti", "C", "C", "C", "C", "C", "C", "C", "C", "C", "C", "C", "C", "Ti", "Ti", "Ti", "Ti", "Ti", "Ti", "Ti", "Ti", "Ti", "Ti", "Ti", "Ti", "C", "C", "C", "C", "C", "C", "C", "C", "C", "C", "C", "C", "Ti", "Ti", "Ti", "Ti", "Ti", "Ti", "Ti", "Ti", "Ti", "Ti", "Ti", "Ti", "Al", "Al", "Al", "Al", "Al", "Al", "Al", "Al", "Al", "Al", "Al", "Al", "Ti", "Ti", "Ti", "Ti", "Ti", "Ti", "Ti", "Ti", "Ti", "Ti", "Ti", "Ti", "C", "C", "C", "C", "C", "C", "C", "C", "C", "C", "C", "C"], "cartesian_positions_angstrom": [[-2.399, 9.416, -15.808], [-5.404, 9.434, -15.824], [-3.727, 6.723, -15.803], [-4.068, 12.092, -15.8], [-0.743, 6.727, -15.742], [0.929, 4.086, -15.762], [-2.732, 14.756, -15.812], [2.261, 6.76, -15.766], [-1.053, 12.064, -15.787], [0.607, 9.405, -15.761], [-0.398, 1.42, -15.776], [-2.055, 4.062, -15.733], [-3.871, 8.552, -14.606], [-0.877, 8.516, -14.524], [-6.836, 8.554, -14.55], [2.155, 8.523, -14.508], [-5.506, 11.195, -14.472], [-2.502, 11.177, -14.52], [-4.171, 13.9, -14.454], [0.823, 5.859, -14.4], [-2.188, 5.825, -14.398], [-5.172, 5.826, -14.475], [0.486, 11.148, -14.417], [-0.501, 3.169, -14.407], [-2.381, 7.661, -13.452], [-3.948, 10.277, -13.411], [2.366, 4.97, -13.423], [-2.629, 12.942, -13.473], [0.67, 7.665, -13.375], [-5.29, 7.649, -13.529], [3.742, 7.676, -13.411], [1.07, 2.282, -13.386], [-1.024, 10.235, -13.38], [-3.645, 4.87, -13.343], [-0.634, 4.904, -13.289], [-1.956, 2.234, -13.342], [-4.114, 8.48, -11.589], [-1.813, 11.854, -11.5], [-2.222, 3.978, -11.483], [2.293, 7.98, -11.458], [-6.494, 7.908, -11.39], [1.375, 3.97, -11.45], [-1.01, 7.861, -11.452], [-6.062, 5.854, -9.9], [1.971, 5.966, -9.903], [1.994, 9.981, -9.877], [-6.085, 9.999, -9.878], [-1.957, 9.806, -9.954], [-1.93, 5.996, -9.935], [-3.993, 6.026, -8.425], [-3.999, 10.023, -8.391], [-4.034, 13.924, -8.324], [-0.003, 9.987, -8.32], [-0.036, 1.989, -8.278], [0.01, 5.973, -8.289], [-3.985, 4.016, -7.064], [-4.024, 8.016, -7.073], [-3.991, 11.957, -7.0], [-0.017, -0.04, -7.03], [0.009, 3.985, -6.983], [-0.006, 7.995, -7.008], [-1.976, 12.009, -5.725], [-6.009, 7.996, -5.735], [-5.99, 11.994, -5.698], [1.996, 7.993, -5.709], [-2.007, 4.008, -5.714], [-2.028, 8.004, -5.731], [-2.001, 10.005, -4.164], [-6.003, 6.003, -4.164], [-6.003, 10.005, -4.164], [2.001, 6.003, -4.164], [-2.001, 2.001, -4.164], [-2.001, 6.003, -4.164], [0.0, 10.005, -2.616], [-4.002, 6.003, -2.616], [-4.002, 10.005, -2.616], [-4.002, 14.007, -2.616], [0.0, 2.001, -2.616], [0.0, 6.003, -2.616], [-4.002, 4.002, -1.308], [-4.002, 8.004, -1.308], [-4.002, 12.006, -1.308], [0.0, 0.0, -1.308], [0.0, 4.002, -1.308], [0.0, 8.004, -1.308], [-2.001, 12.006, 0.0], [-6.003, 8.004, 0.0], [-6.003, 12.006, 0.0], [2.001, 8.004, 0.0], [-2.001, 4.002, 0.0], [-2.001, 8.004, 0.0], [-2.001, 10.005, 1.549], [-6.003, 6.003, 1.549], [-6.003, 10.005, 1.549], [2.001, 6.003, 1.549], [-2.001, 2.001, 1.549], [-2.001, 6.003, 1.549], [0.0, 10.005, 3.098], [-4.002, 6.003, 3.098], [-4.002, 10.005, 3.098], [-4.002, 14.007, 3.098], [0.0, 2.001, 3.098], [0.0, 6.003, 3.098], [-4.002, 4.002, 4.406], [-4.002, 8.004, 4.406], [-4.002, 12.006, 4.406], [0.0, 0.0, 4.406], [0.0, 4.002, 4.406], [0.0, 8.004, 4.406], [-2.011, 12.003, 5.74], [-6.036, 7.948, 5.726], [-5.999, 11.992, 5.72], [1.999, 7.948, 5.724], [-2.006, 3.989, 5.695], [-1.993, 8.061, 5.698], [-1.967, 6.037, 7.172], [-6.103, 9.966, 7.243], [1.888, 9.972, 7.222], [-2.007, 10.021, 7.329], [-2.064, 13.972, 7.351], [2.098, 5.949, 7.33], [-3.946, 5.914, 8.724], [-4.09, 9.94, 8.748], [0.019, 6.056, 8.739], [-0.154, 2.061, 8.778], [-0.009, 10.041, 8.929], [-3.994, 14.011, 9.042], [-3.984, 7.849, 10.005], [-0.317, 4.107, 9.995], [-3.901, 4.05, 10.221], [0.098, 7.973, 10.129], [-8.035, 8.109, 10.127], [-4.92, 10.328, 10.994], [-3.978, 12.934, 11.265], [-1.933, 7.97, 11.381], [-6.0, 8.139, 11.48], [-2.029, 4.685, 11.579], [2.022, 7.923, 11.537], [-2.581, 10.146, 11.64], [-1.434, 13.029, 11.664], [1.082, 3.467, 11.692], [-3.652, 4.071, 13.435], [-6.862, 9.468, 13.478], [-2.257, 6.655, 13.466], [0.773, 6.734, 13.468], [-4.292, 14.763, 13.445], [-2.624, 11.988, 13.498], [-5.302, 6.708, 13.505], [-0.585, 4.037, 13.515], [-1.027, 9.379, 13.484], [-3.965, 9.396, 13.576], [2.062, 9.423, 13.493], [-5.532, 12.052, 13.552], [-0.72, 5.822, 14.534], [0.605, 8.485, 14.524], [-0.394, 0.527, 14.509], [2.277, 5.858, 14.548], [-3.744, 5.79, 14.554], [-2.749, 13.836, 14.556], [-2.072, 3.172, 14.583], [-1.081, 11.141, 14.58], [-2.404, 8.469, 14.602], [-5.418, 8.494, 14.636], [-4.058, 11.136, 14.664], [0.977, 3.17, 14.658], [0.479, 10.27, 15.852], [-2.185, 4.92, 15.861], [-6.863, 7.606, 15.872], [0.837, 4.94, 15.881], [-0.846, 7.592, 15.862], [-1.192, 12.924, 15.873], [-3.852, 7.576, 15.883], [-0.51, 2.276, 15.873], [2.159, 7.616, 15.859], [-4.173, 12.948, 15.893], [-2.512, 10.254, 15.911], [-5.516, 10.268, 15.918], [-3.962, 9.365, 17.201], [-5.303, 6.7, 17.176], [-2.294, 6.7, 17.167], [-2.627, 12.041, 17.184], [-3.631, 4.035, 17.163], [-0.627, 4.043, 17.172], [-0.957, 9.368, 17.173], [2.039, 9.38, 17.16], [-6.97, 9.374, 17.189], [0.71, 6.713, 17.159], [-4.3, 14.717, 17.168], [-5.627, 12.052, 17.198], [-2.416, 8.465, 18.269], [-3.757, 5.802, 18.253], [-0.751, 5.812, 18.252], [-1.084, 11.141, 18.262], [-2.091, 3.141, 18.25], [0.911, 3.145, 18.273], [0.581, 8.479, 18.251], [-0.43, 0.476, 18.259], [-5.427, 8.468, 18.274], [2.243, 5.822, 18.262], [-2.761, 13.815, 18.264], [-4.087, 11.146, 18.283], [-3.926, 7.552, 20.554], [-1.264, 12.886, 20.55], [-2.259, 4.887, 20.546], [-2.586, 10.215, 20.556], [0.409, 10.22, 20.549], [-0.597, 2.221, 20.551], [-0.921, 7.555, 20.551], [2.07, 7.56, 20.553], [-6.938, 7.556, 20.554], [0.736, 4.895, 20.552], [-4.271, 12.899, 20.555], [-5.598, 10.22, 20.558], [-2.439, 8.466, 22.847], [-3.774, 5.797, 22.846], [-0.772, 5.799, 22.847], [-1.105, 11.134, 22.847], [-2.107, 3.131, 22.846], [0.895, 3.131, 22.846], [0.561, 8.467, 22.847], [-0.439, 0.462, 22.846], [-5.442, 8.467, 22.846], [2.229, 5.8, 22.847], [-2.774, 13.804, 22.846], [-4.108, 11.135, 22.846], [-3.981, 9.363, 23.931], [-5.315, 6.694, 23.931], [-2.314, 6.694, 23.931], [-2.647, 12.03, 23.932], [-3.648, 4.026, 23.933], [-0.646, 4.026, 23.932], [-0.98, 9.363, 23.932], [2.022, 9.363, 23.932], [-6.983, 9.363, 23.931], [0.688, 6.695, 23.933], [-4.315, 14.699, 23.933], [-5.649, 12.031, 23.932], [-3.869, 7.586, 25.23], [-1.201, 12.922, 25.23], [-2.202, 4.918, 25.23], [-2.535, 10.254, 25.23], [0.466, 10.255, 25.231], [-0.534, 2.25, 25.231], [-0.868, 7.586, 25.231], [2.134, 7.586, 25.231], [-6.87, 7.586, 25.23], [0.8, 4.919, 25.23], [-4.203, 12.922, 25.23], [-5.537, 10.254, 25.23], [-2.422, 8.478, 26.528], [-3.756, 5.81, 26.528], [-0.755, 5.81, 26.529], [-1.089, 11.147, 26.529], [-2.089, 3.142, 26.53], [0.913, 3.142, 26.529], [0.579, 8.478, 26.528], [-0.421, 0.474, 26.529], [-5.423, 8.478, 26.527], [2.246, 5.81, 26.529], [-2.756, 13.814, 26.528], [-4.09, 11.146, 26.529], [-3.963, 9.374, 27.614], [-5.298, 6.706, 27.614], [-2.297, 6.706, 27.615], [-2.63, 12.043, 27.614], [-3.632, 4.039, 27.615], [-0.628, 4.038, 27.615], [-0.963, 9.375, 27.614], [2.039, 9.373, 27.615], [-6.963, 9.373, 27.614], [0.706, 6.706, 27.615], [-4.296, 14.709, 27.614], [-5.631, 12.042, 27.615], [-3.815, 7.626, 29.908], [-1.145, 12.964, 29.906], [-2.145, 4.958, 29.9], [-2.476, 10.292, 29.911], [0.53, 10.289, 29.907], [-0.458, 2.274, 29.904], [-0.805, 7.623, 29.902], [2.207, 7.616, 29.903], [-6.798, 7.615, 29.909], [0.866, 4.952, 29.9], [-4.138, 12.957, 29.908], [-5.466, 10.278, 29.911], [-3.973, 9.373, 32.214], [-5.306, 6.712, 32.207], [-2.308, 6.722, 32.183], [-2.638, 12.044, 32.204], [-3.642, 4.045, 32.181], [-0.631, 4.037, 32.173], [-0.975, 9.377, 32.196], [2.042, 9.367, 32.186], [-6.958, 9.36, 32.208], [0.705, 6.713, 32.179], [-4.29, 14.709, 32.202], [-5.629, 12.033, 32.199], [-2.432, 8.483, 33.296], [-3.765, 5.82, 33.274], [-0.758, 5.816, 33.249], [-1.097, 11.15, 33.28], [-2.092, 3.138, 33.251], [0.91, 3.131, 33.268], [0.577, 8.478, 33.271], [-0.418, 0.464, 33.292], [-5.43, 8.472, 33.318], [2.248, 5.805, 33.266], [-2.759, 13.812, 33.295], [-4.099, 11.139, 33.298]]}}, {"contact_face": "(0001)", "contact_strains_percent": [6.5, 2.5], "area_angstrom2": 80.1, "formula": "C36Al9Ga19In21P45Ti54", "electron_barrier_eV": 0.64, "hole_barrier_eV": 1.1, "interface_energy_J_per_m2": -1.15, "rough_electron_barriers_at_the_semiconductors_upper_and_lower_faces_from_the_field_in_its_middle_eV": [0.82, 0.45], "k_mesh": [6, 2, 1], "largest_force_eV_per_angstrom": 0.091, "relaxation_settled": true, "thickest_mixed_layer_angstrom": 0.0, "contact_atoms": 99, "contact_atoms_over_3.6_angstrom_from_the_semiconductors": 63, "structure_from_the_learned_potential": {"lattice_angstrom": [[4.002, 4.002, 0.0], [-12.006, 8.004, 0.0], [-0.048, -0.102, 40.347]], "species": ["Ti", "Ti", "Ti", "Ti", "Ti", "Ti", "Ti", "Ti", "Ti", "C", "C", "C", "C", "C", "C", "C", "C", "C", "Ti", "Ti", "Ti", "Ti", "Ti", "Ti", "Ti", "Ti", "Ti", "P", "P", "P", "P", "P", "In", "In", "In", "In", "In", "P", "P", "P", "P", "P", "Ga", "Ga", "Ga", "Ga", "Ga", "P", "P", "P", "P", "P", "In", "In", "In", "In", "In", "P", "P", "P", "P", "P", "Ga", "Ga", "Ga", "Ga", "Ga", "P", "P", "P", "P", "P", "In", "In", "In", "In", "In", "P", "P", "P", "P", "P", "Ga", "Ga", "Ga", "Ga", "Ga", "P", "P", "P", "P", "P", "In", "In", "In", "In", "In", "P", "P", "P", "P", "P", "Ga", "Ga", "Ga", "Ga", "In", "P", "P", "P", "P", "P", "Ti", "Ti", "Ti", "Ti", "Ti", "Ti", "Ti", "Ti", "Ti", "C", "C", "C", "C", "C", "C", "C", "C", "C", "Ti", "Ti", "Ti", "Ti", "Ti", "Ti", "Ti", "Ti", "Ti", "C", "C", "C", "C", "C", "C", "C", "C", "C", "Ti", "Ti", "Ti", "Ti", "Ti", "Ti", "Ti", "Ti", "Ti", "Al", "Al", "Al", "Al", "Al", "Al", "Al", "Al", "Al", "Ti", "Ti", "Ti", "Ti", "Ti", "Ti", "Ti", "Ti", "Ti", "C", "C", "C", "C", "C", "C", "C", "C", "C"], "cartesian_positions_angstrom": [[-6.573, 5.052, -15.629], [-8.773, 7.252, -15.621], [-5.659, 8.17, -15.621], [-1.22, 3.701, -15.61], [-3.437, 5.948, -15.618], [-0.313, 6.81, -15.61], [-7.878, 10.388, -15.609], [0.993, 1.508, -15.603], [1.893, 4.598, -15.596], [-10.539, 7.704, -14.408], [-2.115, 7.273, -14.396], [-2.985, 4.145, -14.339], [2.328, 2.827, -14.311], [-7.435, 8.615, -14.316], [-5.211, 6.38, -14.315], [0.106, 5.069, -14.27], [-0.758, 1.925, -14.257], [-4.328, 9.51, -14.255], [-4.812, 4.552, -13.404], [-9.266, 9.013, -13.39], [-1.711, 5.482, -13.331], [-6.934, 6.892, -13.334], [3.703, 4.123, -13.285], [-3.886, 7.754, -13.275], [-6.105, 9.946, -13.272], [-2.477, 2.398, -13.261], [0.539, 3.366, -13.242], [-10.356, 7.965, -11.461], [-5.743, 8.031, -11.465], [-1.483, 3.884, -11.44], [2.06, 4.12, -11.429], [-2.126, 7.996, -11.432], [1.962, 2.017, -9.926], [-1.968, 5.954, -9.914], [-6.004, 6.006, -9.883], [-6.022, 10.01, -9.852], [-1.989, 2.007, -9.772], [-3.982, 5.981, -8.368], [-8.043, 9.982, -8.354], [-8.007, 6.038, -8.343], [-0.018, 6.032, -8.308], [0.031, 2.007, -8.291], [-8.009, 8.012, -7.008], [-4.01, 4.023, -7.004], [-3.992, 8.008, -7.057], [0.007, -0.016, -7.028], [0.013, 4.017, -7.005], [-10.007, 7.996, -5.716], [-2.01, 8.008, -5.723], [-5.989, 8.003, -5.736], [2.015, 4.004, -5.717], [-1.998, 4.004, -5.719], [-6.003, 10.005, -4.164], [-2.001, 6.003, -4.164], [-6.003, 6.003, -4.164], [2.001, 2.001, -4.164], [-2.001, 2.001, -4.164], [-8.004, 6.003, -2.616], [0.0, 6.003, -2.616], [-4.002, 6.003, -2.616], [-8.004, 10.005, -2.616], [0.0, 2.001, -2.616], [-8.004, 8.004, -1.308], [-4.002, 4.002, -1.308], [-4.002, 8.004, -1.308], [0.0, 0.0, -1.308], [0.0, 4.002, -1.308], [-10.005, 8.004, 0.0], [-2.001, 8.004, 0.0], [-6.003, 8.004, 0.0], [2.001, 4.002, 0.0], [-2.001, 4.002, 0.0], [-6.003, 10.005, 1.549], [-2.001, 6.003, 1.549], [-6.003, 6.003, 1.549], [2.001, 2.001, 1.549], [-2.001, 2.001, 1.549], [-8.004, 6.003, 3.098], [0.0, 6.003, 3.098], [-4.002, 6.003, 3.098], [-8.004, 10.005, 3.098], [0.0, 2.001, 3.098], [-8.004, 8.004, 4.406], [-4.002, 4.002, 4.406], [-4.002, 8.004, 4.406], [0.0, 0.0, 4.406], [0.0, 4.002, 4.406], [-10.012, 7.978, 5.682], [-1.996, 8.005, 5.726], [-6.004, 7.991, 5.723], [2.003, 4.018, 5.714], [-2.001, 4.007, 5.72], [-9.982, 9.981, 7.194], [-6.061, 10.006, 7.255], [-1.993, 2.018, 7.279], [-2.022, 6.006, 7.278], [-5.972, 5.996, 7.296], [-8.043, 6.04, 8.747], [0.063, 1.921, 8.762], [-0.011, 5.954, 8.813], [-8.064, 9.974, 8.833], [-3.978, 5.997, 8.894], [0.17, 3.915, 9.986], [-4.145, 8.062, 10.033], [-8.065, 7.972, 10.132], [-8.004, 11.974, 10.116], [-4.001, 3.911, 10.483], [2.003, 4.336, 11.458], [-6.027, 8.152, 11.462], [-10.062, 7.712, 11.466], [-1.545, 3.876, 11.535], [-6.434, 4.651, 11.55], [-2.492, 2.293, 13.248], [-6.953, 6.695, 13.269], [0.536, 3.267, 13.282], [-3.937, 7.682, 13.307], [-6.16, 9.85, 13.313], [3.635, 4.029, 13.333], [-4.894, 4.432, 13.414], [-1.725, 5.361, 13.415], [-9.306, 8.912, 13.434], [-0.786, 1.83, 14.298], [-4.39, 9.402, 14.317], [-5.263, 6.269, 14.333], [0.088, 4.962, 14.332], [-7.488, 8.489, 14.338], [2.297, 2.739, 14.356], [-3.036, 4.041, 14.369], [-2.183, 7.168, 14.412], [-10.602, 7.621, 14.447], [-3.499, 5.842, 15.636], [-5.729, 8.049, 15.641], [0.946, 1.409, 15.638], [1.85, 4.504, 15.637], [-0.352, 6.714, 15.641], [-8.807, 7.154, 15.643], [-7.924, 10.289, 15.645], [-1.261, 3.589, 15.65], [-6.628, 4.942, 15.661], [-7.051, 6.718, 16.905], [-3.946, 7.607, 16.903], [-9.27, 8.945, 16.907], [-6.16, 9.826, 16.906], [0.512, 3.166, 16.899], [3.621, 4.055, 16.905], [-1.712, 5.377, 16.9], [-2.595, 2.27, 16.899], [-4.83, 4.491, 16.902], [-4.388, 9.382, 17.934], [-5.271, 6.268, 17.928], [-10.603, 7.612, 17.926], [-7.499, 8.499, 17.933], [-0.821, 1.825, 17.93], [2.291, 2.717, 17.927], [-3.048, 4.052, 17.926], [0.064, 4.939, 17.925], [-2.156, 7.156, 17.925], [-8.831, 7.173, 20.19], [-5.716, 8.053, 20.19], [0.959, 1.39, 20.193], [-7.934, 10.291, 20.192], [-1.265, 3.608, 20.192], [1.845, 4.498, 20.193], [-3.484, 5.833, 20.19], [-0.372, 6.72, 20.19], [-6.598, 4.938, 20.188], [-4.382, 9.39, 22.44], [-5.27, 6.273, 22.448], [-10.609, 7.617, 22.453], [-7.499, 8.502, 22.449], [-0.824, 1.826, 22.457], [2.288, 2.718, 22.456], [-3.048, 4.051, 22.453], [0.066, 4.939, 22.456], [-2.152, 7.163, 22.448], [-7.048, 6.722, 23.475], [-3.94, 7.613, 23.472], [-9.274, 8.945, 23.476], [-6.158, 9.83, 23.47], [0.508, 3.165, 23.49], [3.615, 4.054, 23.484], [-1.711, 5.378, 23.476], [-2.598, 2.267, 23.487], [-4.828, 4.495, 23.473]]}, "structure_relaxed_in_r2scan": {"lattice_angstrom": [[4.002, 4.002, 0.0], [-12.006, 8.004, 0.0], [-0.043, -0.112, 40.347]], "species": ["Ti", "Ti", "Ti", "Ti", "Ti", "Ti", "Ti", "Ti", "Ti", "C", "C", "C", "C", "C", "C", "C", "C", "C", "Ti", "Ti", "Ti", "Ti", "Ti", "Ti", "Ti", "Ti", "Ti", "P", "P", "P", "P", "P", "In", "In", "In", "In", "In", "P", "P", "P", "P", "P", "Ga", "Ga", "Ga", "Ga", "Ga", "P", "P", "P", "P", "P", "In", "In", "In", "In", "In", "P", "P", "P", "P", "P", "Ga", "Ga", "Ga", "Ga", "Ga", "P", "P", "P", "P", "P", "In", "In", "In", "In", "In", "P", "P", "P", "P", "P", "Ga", "Ga", "Ga", "Ga", "Ga", "P", "P", "P", "P", "P", "In", "In", "In", "In", "In", "P", "P", "P", "P", "P", "Ga", "Ga", "Ga", "Ga", "In", "P", "P", "P", "P", "P", "Ti", "Ti", "Ti", "Ti", "Ti", "Ti", "Ti", "Ti", "Ti", "C", "C", "C", "C", "C", "C", "C", "C", "C", "Ti", "Ti", "Ti", "Ti", "Ti", "Ti", "Ti", "Ti", "Ti", "C", "C", "C", "C", "C", "C", "C", "C", "C", "Ti", "Ti", "Ti", "Ti", "Ti", "Ti", "Ti", "Ti", "Ti", "Al", "Al", "Al", "Al", "Al", "Al", "Al", "Al", "Al", "Ti", "Ti", "Ti", "Ti", "Ti", "Ti", "Ti", "Ti", "Ti", "C", "C", "C", "C", "C", "C", "C", "C", "C"], "cartesian_positions_angstrom": [[-6.578, 5.072, -15.62], [-8.79, 7.285, -15.621], [-5.666, 8.194, -15.614], [-1.22, 3.738, -15.604], [-3.442, 5.974, -15.613], [-0.326, 6.847, -15.613], [-7.884, 10.416, -15.611], [0.983, 1.533, -15.6], [1.88, 4.627, -15.593], [-10.543, 7.74, -14.419], [-2.113, 7.312, -14.4], [-2.988, 4.184, -14.354], [2.323, 2.855, -14.327], [-7.452, 8.634, -14.332], [-5.237, 6.404, -14.315], [0.09, 5.093, -14.273], [-0.779, 1.952, -14.262], [-4.348, 9.529, -14.267], [-4.806, 4.578, -13.398], [-9.266, 9.039, -13.395], [-1.718, 5.532, -13.33], [-6.962, 6.916, -13.334], [3.685, 4.132, -13.305], [-3.907, 7.76, -13.295], [-6.127, 9.971, -13.298], [-2.503, 2.437, -13.288], [0.534, 3.38, -13.267], [-10.315, 7.936, -11.474], [-5.763, 8.037, -11.474], [-1.521, 3.884, -11.459], [2.058, 4.099, -11.43], [-2.115, 7.951, -11.449], [1.978, 2.004, -9.939], [-1.97, 5.919, -9.92], [-5.989, 5.986, -9.907], [-6.017, 9.996, -9.847], [-1.99, 2.0, -9.792], [-3.98, 5.97, -8.364], [-8.036, 9.976, -8.345], [-7.99, 6.021, -8.345], [-0.015, 6.018, -8.309], [0.035, 1.997, -8.302], [-8.003, 7.999, -7.012], [-4.009, 4.008, -7.008], [-3.989, 7.996, -7.059], [0.011, -0.018, -7.028], [0.013, 4.003, -7.01], [-10.002, 7.995, -5.714], [-2.009, 8.006, -5.72], [-5.988, 8.002, -5.732], [2.015, 4.003, -5.716], [-1.998, 4.003, -5.718], [-6.003, 10.005, -4.164], [-2.001, 6.003, -4.164], [-6.003, 6.003, -4.164], [2.001, 2.001, -4.164], [-2.001, 2.001, -4.164], [-8.004, 6.003, -2.616], [0.0, 6.003, -2.616], [-4.002, 6.003, -2.616], [-8.004, 10.005, -2.616], [0.0, 2.001, -2.616], [-8.004, 8.004, -1.308], [-4.002, 4.002, -1.308], [-4.002, 8.004, -1.308], [0.0, 0.0, -1.308], [0.0, 4.002, -1.308], [-10.005, 8.004, 0.0], [-2.001, 8.004, 0.0], [-6.003, 8.004, 0.0], [2.001, 4.002, 0.0], [-2.001, 4.002, 0.0], [-6.003, 10.005, 1.549], [-2.001, 6.003, 1.549], [-6.003, 6.003, 1.549], [2.001, 2.001, 1.549], [-2.001, 2.001, 1.549], [-8.004, 6.003, 3.098], [0.0, 6.003, 3.098], [-4.002, 6.003, 3.098], [-8.004, 10.005, 3.098], [0.0, 2.001, 3.098], [-8.004, 8.004, 4.406], [-4.002, 4.002, 4.406], [-4.002, 8.004, 4.406], [0.0, 0.0, 4.406], [0.0, 4.002, 4.406], [-10.01, 7.976, 5.674], [-2.0, 7.99, 5.739], [-6.002, 7.967, 5.729], [2.006, 4.009, 5.701], [-2.003, 4.021, 5.714], [-9.977, 9.974, 7.189], [-6.049, 9.996, 7.24], [-1.99, 2.018, 7.249], [-2.076, 5.992, 7.323], [-5.934, 5.971, 7.333], [-8.046, 6.013, 8.741], [0.061, 1.891, 8.742], [0.006, 5.908, 8.766], [-8.052, 9.961, 8.817], [-3.991, 5.898, 8.996], [0.199, 3.889, 9.951], [-4.164, 8.028, 10.035], [-8.069, 7.953, 10.119], [-8.012, 11.951, 10.108], [-4.034, 3.628, 10.673], [2.024, 4.291, 11.447], [-6.069, 8.17, 11.462], [-10.078, 7.75, 11.467], [-1.458, 3.884, 11.546], [-6.506, 4.689, 11.582], [-2.519, 2.352, 13.244], [-6.96, 6.718, 13.303], [0.517, 3.27, 13.294], [-3.945, 7.708, 13.342], [-6.173, 9.862, 13.33], [3.631, 4.046, 13.341], [-4.903, 4.438, 13.396], [-1.693, 5.408, 13.386], [-9.307, 8.954, 13.423], [-0.804, 1.853, 14.3], [-4.401, 9.419, 14.338], [-5.275, 6.285, 14.342], [0.081, 4.984, 14.328], [-7.496, 8.516, 14.35], [2.294, 2.768, 14.369], [-3.023, 4.088, 14.349], [-2.183, 7.208, 14.409], [-10.594, 7.658, 14.435], [-3.501, 5.856, 15.63], [-5.731, 8.072, 15.642], [0.949, 1.431, 15.635], [1.844, 4.542, 15.622], [-0.354, 6.743, 15.644], [-8.817, 7.179, 15.644], [-7.929, 10.321, 15.643], [-1.266, 3.628, 15.639], [-6.62, 4.969, 15.662], [-7.061, 6.738, 16.909], [-3.951, 7.623, 16.913], [-9.281, 8.97, 16.933], [-6.172, 9.851, 16.919], [0.503, 3.188, 16.9], [3.616, 4.075, 16.916], [-1.718, 5.403, 16.912], [-2.604, 2.296, 16.895], [-4.835, 4.511, 16.923], [-4.392, 9.402, 17.946], [-5.279, 6.296, 17.945], [-10.615, 7.63, 17.949], [-7.502, 8.514, 17.946], [-0.833, 1.853, 17.936], [2.275, 2.75, 17.941], [-3.051, 4.069, 17.939], [0.065, 4.961, 17.936], [-2.167, 7.174, 17.943], [-8.785, 7.167, 20.189], [-5.692, 8.087, 20.186], [0.934, 1.45, 20.188], [-7.924, 10.317, 20.188], [-1.229, 3.626, 20.187], [1.857, 4.553, 20.188], [-3.484, 5.874, 20.186], [-0.337, 6.724, 20.189], [-6.617, 4.993, 20.185], [-4.388, 9.404, 22.432], [-5.28, 6.293, 22.435], [-10.62, 7.626, 22.433], [-7.498, 8.509, 22.434], [-0.836, 1.847, 22.446], [2.275, 2.739, 22.443], [-3.048, 4.063, 22.437], [0.067, 4.951, 22.442], [-2.164, 7.177, 22.432], [-7.058, 6.733, 23.463], [-3.946, 7.624, 23.46], [-9.281, 8.961, 23.443], [-6.169, 9.845, 23.456], [0.501, 3.178, 23.484], [3.609, 4.069, 23.464], [-1.717, 5.397, 23.455], [-2.609, 2.285, 23.476], [-4.832, 4.511, 23.446]]}}], "notes_on_the_results": {"notes": ["in cells 1 and 2 the two interfaces together are rich in the semiconductor's anions, as the search could choose among a face's endings and add atoms; a real contact with fewer to draw on could have another barrier", "a negative interface energy may mean that the two crystals gain by reacting, or may come from where a free chemical potential was put in its range. The barrier is that of the arrangements found, and another search could give a different one", "the search could add or remove atoms at the chemical potentials given, as if from a reservoir, and the interface energy includes what that gained; had the two crystals been their only source, with pure elements left over or the alloy's proportions shifted, the same cells would give 0.92 J/m², or less if those elements reacted in turn", "along (001) this ordered alloy is a stack of pure planes, and the search tried only three of each face's four endings, so which parent compound's layer meets the contact, and a surplus of up to a plane, may come from that limit or from only a slight preference"]}, "run_times": ["structure search with the learned potential PET-MAD, 3 runs (184 to 377 atoms): 1,506 to 2,231 s each on 16 vCPUs (AMD EPYC).", "r²SCAN relaxation in our DFT code (309 atoms): 818 s on 60 vCPUs (AMD EPYC).", "r²SCAN single point in our DFT code (309 atoms): 1,542 s on 60 vCPUs (AMD EPYC).", "r²SCAN relaxation in our DFT code (184 atoms): 246 s on 16 vCPUs (AMD EPYC).", "r²SCAN single point in our DFT code (184 atoms): 237 s on 16 vCPUs (AMD EPYC)."]}